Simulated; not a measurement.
{"formula": "Ba2CoPaO6", "space_group": "Fm-3m", "property": "relaxed structure and formation energy", "method": {"name": "r²SCAN+U (U = 2.3 eV on Co)", "program": "dft", "known_error": "On oxides and halides with a U in our tests, it missed measured formation enthalpies by 0.03 eV per atom and volumes by 1% on average."}, "notes": ["A learned potential took the relaxation's first steps, and DFT finished it. No distortion of lower symmetry was looked for, except any that an order of spins or orbitals brings, so the crystal may be unstable against one.", "The values with spin–orbit coupling rest on a further run, with no atom moved. All the others leave it out. With Pa to Cm we haven't tested the coupling's effect on the formation energy against measurement, and it can differ much between functionals and between programs.", "The hull is built from a list of measured and predicted phases of these elements, in the same method. Most of those were relaxed by a learned potential and then loosely by DFT, which in a few left the potential's cell as it was.", "The energies of the metals with a U, and of O₂, F₂ and Cl₂, each have a shift that is fitted to measured formation enthalpies.", "The formation energy is relative to bcc Ba, Co's fitted energy, tetragonal Pa and O₂'s fitted energy.", "Our list of phases has no other structure of this formula, so none was compared.", "Few compounds of Pa have been made, so a missing competing phase is likelier than usual.", "Protactinium has no stable isotope, so this crystal is radioactive.", "In a compound of low-spin Fe, Co or Ni without moments, the gap in r²SCAN+U can be too wide as well as too narrow."], "values": {"formation_energy_eV_per_atom": -3.015, "energy_above_hull_meV_per_atom": 0, "band_gap_eV": 3.04, "gap_is_direct": true, "least_direct_gap_eV": 3.04, "density_g_per_cm3": 7.83, "volume_Å3_per_atom": 14.01, "magnetic_order": "none", "formation_energy_with_spin_orbit_eV_per_atom": -3.029, "band_gap_with_spin_orbit_eV": 2.95, "least_direct_gap_with_spin_orbit_eV": 3.01, "dimensions_of_bonding": 3, "is_polar": false, "nearest_neighbours_Å": {"Co–O": 1.96, "Pa–O": 2.16, "Ba–O": 2.92}, "neighbours": {"Ba": "12 O at 2.92 Å [BaO₁₂ cuboctahedron]", "Co": "6 O at 1.96 Å [CoO₆ octahedron]", "Pa": "6 O at 2.16 Å [PaO₆ octahedron]", "O": "1 Co at 1.96 Å, 1 Pa at 2.16 Å and 4 Ba at 2.92 Å"}, "shortest_distances_of_other_pairs_Å": {"Ba–Co": 3.57, "Ba–Pa": 3.57}, "lowest_mixture_of_other_formulas": [{"formula": "Ba2Pa2O7", "space_group": "Imma", "share_of_atoms": 0.55, "formation_energy_eV_per_atom": -3.789, "structure_is_by_analogy": true}, {"formula": "Ba2Co2O5", "space_group": "P2_1", "share_of_atoms": 0.45, "formation_energy_eV_per_atom": -2.057, "structure_is_from": "our own calculations"}], "energy_above_that_mixture_meV_per_atom": -5}, "structure": {"cell": {"a": 8.245}, "sites": [["Ba", "8c", 0.25, 0.25, 0.25], ["Co", "4a", 0, 0, 0], ["Pa", "4b", 0.5, 0.5, 0.5], ["O", "24e", 0.2375, 0, 0]], "relaxed_in": "r²SCAN+U (U = 2.3 eV on Co)", "before_relaxation": {"source": "a calculated one from the Alexandria database", "space_group": "Fm-3m", "cell": {"a": 8.321}, "sites": [["Ba", "8c", 0.25, 0.25, 0.25], ["Co", "4a", 0, 0, 0], ["Pa", "4b", 0.5, 0.5, 0.5], ["O", "24e", 0.2386, 0, 0]]}}, "notes_on_the_results": {"notes": ["Through its 12 O, Ba shares faces with 6 Ba, 4 Co and 4 Pa, and corners with 12 Ba. Through its 6 O, Co shares faces with 8 Ba, and corners with 6 Pa. Through its 6 O, Pa shares faces with 8 Ba, and corners with 6 Co.", "This is the lowest state found from four collinear starts. With the two compared states relaxed and with the full k-points, this state lies 179 meV per Co below parallel spins. Of the final runs with clear moments, the lowest is antiferromagnetic, with moments of up to 3.0 μB, and lies 168 meV per Co above the ground state.", "Occupations of the d shells' natural orbitals, out of 1 for each spin, with U = 2.3 eV on Co: Co, 0.99 × 3, 0.32 × 2 in both spins.", "A run that starts from free atoms' orbitals, with high parallel spins, ends instead in a metal with moments of 3.0 μB. That lies 124 meV per atom above the lowest state that a search of the orbitals finds, with both on a starting guess that a learned potential had relaxed and DFT hadn't.", "The band gap is direct, at X."]}, "run_times": {"relaxation_and_ground_state": ["The learned potential PET-OMat, first guess at the structure, which DFT may not use (10 atoms): 12 s on 4 vCPUs (AMD EPYC).", "r²SCAN+U single point, 15 runs: from 4 s (10 atoms, 4×4×4 k-mesh, light settings) to 83 s (20 atoms, 64 k-points, spin-polarised, light settings) on 4 vCPUs (Intel Xeon), summing to 6.9 min.", "r²SCAN+U search for the lowest filling of the orbitals, 2 runs (10 atoms, 16 k-points, spin-polarised, light settings): 96 s to 2.7 min each on 4 vCPUs (Intel Xeon).", "r²SCAN+U relaxation, 2 runs (10 atoms, 4×4×4 k-mesh): 26 s (5 steps) and 2.1 min (spin-polarised, 10 steps) on 4 vCPUs (Intel Xeon).", "r²SCAN+U relaxation, 5 runs (spin-polarised): from 17 s (10 atoms, 245 k-points, 2 steps) to 2.8 min (20 atoms, 32 k-points, 10 steps) on 16 vCPUs (Intel Xeon), summing to 7.0 min.", "r²SCAN+U single point with band energies, 3 runs (10 atoms, 7×7×7 k-mesh): from 12 s (bands at 17 k-points) to 14 s (bands at 34 k-points) on 4 vCPUs (Intel Xeon), summing to 39 s.", "r²SCAN+U+SOC single point with band energies (10 atoms, 4×4×4 k-mesh, bands at 8 k-points): 43 s on 4 vCPUs (Intel Xeon).", "Together these used 2.9 vCPU-hours."]}}